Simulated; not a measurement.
{"material": "amorphous Sn₇Te₆₂S₃₁", "nominal_atomic_percent": {"S": 31.0, "Sn": 7.0, "Te": 62.0}, "how_its_cells_were_made": "A learned potential (a NEP) cooled 6 melts of about 100 atoms (starting temperature 1200 K) at 0.7 K/ps, under 0.3 GPa, and another, PET-MAD, annealed them. VASP, in r²SCAN+rVV10 without spin, then relaxed each glass's atoms and volume at 0 K. The melts were cooled under a load, which was chosen to bring six trial glasses near their measured densities. So fast a quench leaves more disorder than a real glass has, and the composition may really crystallise or unmix.", "cells": 6, "density": {"method": "The volume that VASP's r²SCAN+rVV10 gave after the learned potential's quench.", "known_error": "It was about 4% under the measured density in 32 chalcogenide glasses and films.", "g_per_cm3": 4.96}, "thermal_conductivity": {"method": "Calculated by the harmonic theory of Allen and Feldman, in r²SCAN+rVV10 without spin, by our plane-wave PAW DFT code. That relaxed each cell's atoms again at its volume, to 0.003 eV/Å, and found its force constants by perturbation theory, at 300 eV and Γ. They were interpolated to 4×4×4 wavevectors, with the long-ranged forces of the Born charges. Those forces are left out in cells 1, 3, 5 and 6, where the filled and empty levels at that k-point, which may be a defect's, lie within 0.5 eV, and the levels there are smeared by 0.05 eV. A mode's diffusivity sums its couplings to the others by the heat flux, and we gave that sum's delta function a Gaussian's standard deviation of 0.31 to 0.34 meV, which is four spacings of the lower half of the modes. The modes have Bose–Einstein statistics, and the structure is frozen at every temperature. Anharmonicity, the long free paths of sound waves, any electrons' heat and a film's interfaces are left out.", "known_error": "It usually reads low, and it failed its check on changes. For about 35 chalcogenide glasses and films at room temperature, it gave a median of about 0.75 of the measured value, and 0.6 to 1.15 for eight in ten. Most bulk selenides read about 0.7, as did Ge₂Sb₂Te₅, the best-measured film, while one laboratory's films and two Te-rich glasses mostly read high. It followed the changes among bulk Ge–Ga–Se glasses, but among like tellurides it did worse than assuming none. Other temperatures are unchecked, and many such glasses soften or crystallise below 600 K.", "numerical_tests": "In tests on about ten chalcogenide cells, another k-point moved the value at 300 K by up to 4%, and the recommended 500 eV by about 1% at most. Leaving out the Born charges' forces lowered it by 2 to 6%. VASP's force constants, with our own sum, gave 7% more in one cell. Twice the atoms moved GeSe₂'s by −1 ± 3%.", "cautions": ["Some of these results are doubtful; see the notes after them."], "at_300_k_w_per_m_k": 0.144, "its_standard_error_over_the_cells": 0.002, "by_cell_at_300_k_w_per_m_k": {"1": 0.143, "2": 0.135, "3": 0.145, "4": 0.153, "5": 0.145, "6": 0.144}, "thermal_diffusivity_at_300_k_mm2_per_s": 0.119, "by_temperature_w_per_m_k": {"100 K": 0.135, "150 K": 0.14, "200 K": 0.143, "250 K": 0.144, "300 K": 0.144, "400 K": 0.145, "500 K": 0.145, "600 K": 0.145}, "notes_on_the_results": {"cautions": ["In cells 1 and 5, some interpolated modes away from Γ are imaginary, and are left out."]}}, "minimum_thermal_conductivity": {"method": "Cahill and Pohl's formula, for comparison, with the speeds of sound from Voigt's averages of VASP's r²SCAN+rVV10 elastic constants. For those a learned potential proposed how the ions follow a strain.", "known_error": "It reads high. For about 35 chalcogenides, the value at 300 K was a median 1.3 times the measured one, and 1.1 to 2.1 for eight in ten. Such cells' Young's moduli average about 14% under the measured ones, so the speeds are probably a little low.", "longitudinal_and_transverse_speeds_km_per_s": [2.24, 1.22], "at_300_k_w_per_m_k": 0.25, "at_high_temperature_w_per_m_k": 0.25}, "thermodynamics": {"method": "Our harmonic sums over the same r²SCAN+rVV10 modes of our DFT code, at constant volume.", "known_error": "They weren't checked against measurements. They leave out anharmonicity, expansion, the glass transition and the configurational entropy.", "heat_capacity_j_per_g_k": {"100 K": 0.191, "150 K": 0.219, "200 K": 0.232, "250 K": 0.24, "300 K": 0.245, "400 K": 0.249, "500 K": 0.252, "600 K": 0.253}, "vibrational_entropy_at_300_k_j_per_k_and_mole_of_atoms": 45.2, "zero_point_energy_mev_per_atom": 23.8}, "vibrations": {"method": "Our sums over the same harmonic r²SCAN+rVV10 modes and Allen–Feldman diffusivities of our DFT code, with the cells pooled. A participation ratio is 1 where all atoms share a mode's energy equally.", "known_error": "They weren't checked against measurements. In four cells of various glasses, VASP's wavenumbers agreed within about 5 cm⁻¹ (root mean square). So small a cell describes the lowest band poorly, and overstates a localised mode's participation ratio.", "columns": ["per cent of the modes", "their mean diffusivity in mm²/s", "per cent of the conductivity at 300 K", "their mean participation ratio at Γ", "per cent of the infrared intensity at Γ, by the Born charges of cells 2 and 4"], "by_wavenumber_per_cm": {"0 to 50": [21.9, 0.282, 54.2, 0.41, 7.9], "50 to 100": [28.9, 0.131, 33.1, 0.36, 16.5], "100 to 150": [18.4, 0.059, 9.3, 0.21, 20.5], "150 to 200": [11.6, 0.021, 2.1, 0.1, 10.2], "200 to 250": [3.9, 0.01, 0.3, 0.05, 11.7], "250 to 300": [7.0, 0.012, 0.6, 0.05, 16.5], "300 to 350": [6.4, 0.008, 0.4, 0.04, 13.9], "350 to 400": [0.9, 0.001, 0.0, 0.02, 2.1], "400 to 450": [0.2, 0.0, 0.0, 0.02, 0.3], "450 to 500": [0.7, 0.0, 0.0, 0.02, 0.3], "500 to 550": [0.2, 0.0, 0.0, 0.02, 0.1]}}, "run_times": ["r²SCAN+rVV10 relaxation, perturbation theory and Allen–Feldman sums in our DFT code, 4 runs (100 atoms): 919 to 1,001 s each on 16 vCPUs (AMD EPYC).", "r²SCAN+rVV10 relaxation, perturbation theory with a field and Allen–Feldman sums in our DFT code, 2 runs (100 atoms): 1,089 to 1,098 s each on 16 vCPUs (AMD EPYC)."]}